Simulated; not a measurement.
{"formula": "AgVO3", "space_group": "P2_1/m", "property": "spin–orbit splittings at the band edges", "method": {"name": "r²SCAN with spin–orbit coupling", "program": "dft", "known_error": "In our tests on 11 semiconductors with no atom heavier than tellurium, r²SCAN's split-off energies were typically 5% under the measured ones (in Carrier and Wei, arXiv:cond-mat/0403409), while its gaps are usually too narrow, and its spin splittings have had only one test against measurement (Sakano et al., arXiv:1205.3005)."}, "notes": ["The bands, and so the gap, were made self-consistent with spin–orbit coupling, with no atom moved.", "The crystal has an inversion, which with time reversal keeps every level twofold, so no band's spins are split.", "Coordinates of k are in the reciprocal axes of the conventional cell.", "The remaining notes are on the crystal's structure and ground state.", "r²SCAN puts Cu's and Ag's filled d levels too high, so such a compound's gap is typically 0.8 to 1.5 eV too narrow, and can close."], "values": {"r²SCAN_gap_without_the_coupling_eV": 1.77, "r²SCAN_gap_with_the_coupling_eV": 1.74, "valence_top_at": "zone-boundary point k = (0.5, 0, −0.5)", "conduction_bottom_at": "near k = (0, 0.44, 0)", "valence_spin_splitting_meV": 0, "valence_spin_splitting_coefficient_α_eV_Å": 0, "conduction_spin_splitting_meV": 0, "conduction_spin_splitting_coefficient_α_eV_Å": 0}, "structure": {"cell": {"a": 5.648, "b": 3.612, "c": 7.625, "beta": 107.59}, "sites": [["Ag", "2e", 0.1247, 0.25, 0.3479], ["V", "2e", 0.4479, 0.25, 0.8265], ["O", "2e", 0.1611, 0.25, 0.6776], ["O", "2e", 0.5315, 0.25, 0.0999], ["O", "2e", 0.6558, 0.25, 0.7124]], "relaxed_in": "r²SCAN", "starting_structure": "a calculated one from the Open Quantum Materials Database"}, "ground_state": {"method": "r²SCAN", "program": "dft", "energy_above_hull_meV_per_atom": 7, "magnetic_order": "none"}, "notes_on_the_results": {"notes": ["Without the coupling, neither edge is a threefold level that lies clear of the other bands, so no split-off energy is given.", "The remaining notes are on the crystal's structure and ground state.", "The crystal lies 7 meV per atom above another structure of this formula, one from the Materials Project in space group Cm."]}, "run_times": {"this_property": ["r²SCAN+SOC single point with band energies (10 atoms, 72 k-points, with a search for the band edges over many further k-points): 10 s on 16 vCPUs (AMD EPYC)."]}}